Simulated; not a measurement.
{"formula": "C11H14N4O9Zn", "space_group": "P-1", "property": "refractive index and optical absorption", "method": {"name": "r²SCAN+rVV10 by independent particles, moved to HSE06's gap, without excitons, local fields, phonons or spin–orbit coupling", "program": "dft", "known_error": "In our tests on 54 crystals with direct gaps over 1.2 eV, it missed the refractive index measured below the gap by 3% on average, while Abbe numbers were about a quarter too high, and absorption near the edge was often only half the measured."}, "notes": ["Local fields would lower the index and the absorption most for light polarised perpendicular to its chains.", "The onsets share the error of HSE06's gap. In our tests on 150 semiconductors to which it gave 1 to 4 eV, HSE06 missed the measured gap by 0.3 eV on average, and was up to about 1 eV too narrow in ionic ones.", "Coordinates of k are in the reciprocal axes of the conventional cell.", "The remaining notes are on the crystal's structure and ground state.", "The gap in r²SCAN+rVV10 is typically 20 to 30% too narrow, by our tests."], "caution": "Some of these results are doubtful; see the notes after them.", "values": {"refractive_index_at_long_wavelengths": 1.69, "electronic_permittivity": 2.85, "refractive_index_at_589_nm": 1.72, "refractive_index_at_589_nm_by_polarisation": {"at 38° from b": 1.54, "at 51° from a": 1.78, "at 37° from c": 1.84}, "birefringence_at_long_wavelengths": 0.274, "birefringence_at_589_nm": 0.303, "abbe_number": 27, "onset_of_direct_absorption_at_1_per_μm_eV": 4.66, "onset_above_band_gap_eV": 0.81, "onset_of_direct_absorption_at_10_per_μm_eV": 4.71, "direct_absorption_at_589_nm_per_μm": 0, "efficiency_of_an_ideal_solar_cell_0.5_μm_thick_by_direct_absorption_percent": 0.0}, "structure": {"cell": {"a": 7.525, "b": 9.688, "c": 11.354, "alpha": 84.47, "beta": 70.04, "gamma": 71.88}, "sites": [["Zn", "2i", 0.2336, 0.4838, 0.3525], ["C", "2i", 0.0044, 0.7573, 0.4001], ["C", "2i", 0.1112, 0.5365, 0.7118], ["C", "2i", 0.1407, 0.1062, 0.5345], ["C", "2i", 0.1613, 0.3745, 0.1407], ["C", "2i", 0.1832, 0.0851, 0.4072], ["C", "2i", 0.2325, 0.9979, 0.6034], ["C", "2i", 0.3161, 0.9548, 0.3496], ["C", "2i", 0.3628, 0.9245, 0.2155], ["C", "2i", 0.3704, 0.8701, 0.5456], ["C", "2i", 0.4101, 0.8486, 0.4185], ["C", "2i", 0.4845, 0.7607, 0.6163], ["O", "2i", 0.0076, 0.8029, 0.0672], ["O", "2i", 0.053, 0.6478, 0.4674], ["O", "2i", 0.0751, 0.7545, 0.2834], ["O", "2i", 0.2633, 0.0256, 0.1562], ["O", "2i", 0.272, 0.9481, 0.9361], ["O", "2i", 0.3893, 0.3516, 0.4465], ["O", "2i", 0.4551, 0.535, 0.2171], ["O", "2i", 0.4594, 0.7827, 0.7281], ["O", "2i", 0.4867, 0.8127, 0.1631], ["N", "2i", -0.0089, 0.6305, 0.893], ["N", "2i", 0.0882, 0.4337, 0.2565], ["N", "2i", 0.1655, 0.5744, 0.7984], ["N", "2i", 0.3515, 0.3344, 0.0707], ["H", "2i", 0.0095, 0.3174, 0.0318], ["H", "2i", 0.0264, 0.7795, 0.1493], ["H", "2i", 0.1125, 0.1695, 0.354], ["H", "2i", 0.114, 0.8451, 0.0186], ["H", "2i", 0.1817, 0.0419, 0.9211], ["H", "2i", 0.2151, 0.4859, 0.6242], ["H", "2i", 0.1972, 0.0152, 0.7026], ["H", "2i", 0.2968, 0.9908, 0.0691], ["H", "2i", 0.347, 0.8984, 0.8544], ["H", "2i", 0.4004, 0.2699, 0.9938], ["H", "2i", 0.4415, 0.6377, 0.2018], ["H", "2i", 0.4482, 0.3322, 0.1149], ["H", "2i", 0.4028, 0.5141, 0.7919], ["H", "2i", 0.5165, 0.7493, 0.3725]], "relaxed_in": "r²SCAN+rVV10", "starting_structure": "a measured one from the Crystallography Open Database"}, "ground_state": {"method": "r²SCAN+rVV10", "program": "dft", "energy_above_hull_meV_per_atom": 144, "magnetic_order": "none"}, "notes_on_the_results": {"notes": ["Every transition is moved up by 0.96 eV, which makes the least direct gap 3.84 eV, as in HSE06. That is also its band gap.", "The transition across r²SCAN+rVV10's least direct gap, at the zone-boundary point k = (0, 0, 0.5), is forbidden or nearly so: its Kane energy 2|p|²/m is under 0.01 eV. The first transition at that point whose mean Kane energy is 1 eV or more lies 1.41 eV higher.", "Direct absorption that is under 1 per μm, but can still matter in a thick piece, begins at the least direct gap of 3.84 eV.", "Some polarisation reaches 1 per μm at 4.29 eV, but from 4.46 to 4.64 eV none does, and only at 4.87 eV do they all. The first polarisation lies at 9° from c and the last at 29° from b, 90° apart. In between, the strongest absorption falls back to 0.00 per μm, at 4.56 eV.", "Up to 11 eV, the mean ε₂, smoothed by 0.1 eV, has 6 peaks, of which the lowest in energy and the most prominent are 3.1 at 5.4 eV, 2.7 at 6.1 eV, 2.5 at 6.9 eV and 1.8 at 9.3 eV.", "A weaker band lies below the main absorption, and the onset at 1 per μm may be either's.", "The remaining notes are on the crystal's structure and ground state.", "Its volume ends 7% smaller than in the measured structure from which it began. The calculation leaves out thermal and zero-point expansion."]}, "run_times": {"this_property": ["HSE06 single point with band energies (78 atoms, 12 k-points, bands at 6 k-points): 37 s on 32 vCPUs (AMD EPYC).", "r²SCAN+rVV10 single point with independent-particle optics (78 atoms, 32 k-points, 327 bands, k·p interpolation between the k-points): 74 s on 16 vCPUs (AMD EPYC).", "r²SCAN+rVV10 single point with independent-particle optics (78 atoms, 32 k-points, 1 k-point for the optics, 108 empty bands): 56 s on 16 vCPUs (AMD EPYC).", "Together these used 54 vCPU-minutes."]}}